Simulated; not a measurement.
{"formula": "TlVBr2F", "space_group": "P4/mmm", "property": "magnetic ground state among collinear orders", "method": {"name": "r²SCAN+U+rVV10 (U = 1 eV on V)", "program": "dft", "known_error": "On oxides and halides with a U in our tests, it told rightly whether a magnet has a net moment or is an antiferromagnet in 158 of 184, missed measured ordered moments by 0.3 μB on average, and gave an order to 10 of 11 that really have none. Its competing phases and elements may have used any of our builds. Put on one zero, their energies agreed within 0.13 meV per atom in nine of ten, but about one magnetic run in fifty ended in another state."}, "notes": ["The moments are spins alone, and a site's is that within a sphere whose radius is about 0.4 of its atom's shortest bond.", "The values with spin–orbit coupling rest on a further run, with no atom moved and the spins started along c. All the others leave it out.", "In our tests on five chlorides and bromides, the gap in r²SCAN with a U was up to 1.5 eV too narrow. We have tested no fluoride, whose gap may be several eV too narrow.", "With spin–orbit coupling a gap in r²SCAN+U+rVV10 is usually too narrow, so it needn't be nearer the real one than the gap without."], "caution": "Some of these results are doubtful; see the notes after them.", "structure": {"cell": {"a": 5.369, "c": 4.056}, "sites": [["Tl", "1a", 0, 0, 0], ["V", "1d", 0.5, 0.5, 0.5], ["Br", "2e", 0, 0.5, 0.5], ["F", "1c", 0.5, 0.5, 0]], "relaxed_in": "r²SCAN+U+rVV10 (U = 1 eV on V)", "starting_structure": "a calculated one from the Alexandria database"}, "values": {"magnetic_order": "antiferromagnetic", "kind_of_order_is_decided_in_this_method": true, "net_moment_μB_per_formula_unit": 0.0, "site_moments_μB": {"V": [2.19, -2.19]}, "with_spin_orbit": {"sizes_of_spin_moments_μB": {"V": 2.19}}, "without_it_on_the_same_k_points": {"sizes_of_spin_moments_μB": {"V": 2.19}}, "list_of_orders": [{"order": "the ground state's order (spins opposed in all of the V–V pairs at 4.06 Å and all at 5.38 Å)", "energy_meV_per_magnetic_atom": -33}, {"order": "spins opposed in all of the V–V pairs at 4.06 Å and half at 5.38 Å", "energy_meV_per_magnetic_atom": -25}, {"order": "spins opposed in none of the V–V pairs at 4.06 Å and all at 5.38 Å", "energy_meV_per_magnetic_atom": -17.5}, {"order": "spins opposed in all of the V–V pairs at 4.06 Å and none at 5.38 Å", "energy_meV_per_magnetic_atom": -15.4}, {"order": "parallel spins", "energy_meV_per_magnetic_atom": 0}]}, "ground_state": {"method": "r²SCAN+U+rVV10", "program": "dft", "energy_above_hull_meV_per_atom": 74}, "notes_on_the_results": {"notes": ["By their coarse meshes of k-points, the list's energies can be several meV off.", "Spins are opposed in all of the V–V pairs at 4.06 Å and in all at 5.37 Å. The spins form alternating (111) layers, 2.8 Å apart. The pairs that Br or F bridges at over 140° are V–F–V at 4.06 Å (180°), all opposed; and V–Br–V at 5.37 Å (180°), all opposed.", "This is the lowest state found from seven collinear starts. The list's distances and energies, per V, are from rougher runs with fewer k-points, on the structure relaxed from parallel spins. With the two compared states relaxed and with the full k-points, this state lies 33 meV per V below parallel spins. The list leaves out further states, from −9.2 up."]}}